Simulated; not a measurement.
{"title": "On β-PbF₂(111), one Pb atom takes 1 NH₃", "sort": "ligand addition", "process": "A model of a step in thermal atomic layer etching. Materials and reagents are varied systematically, so this pair needn't be a known or workable etch.", "surface": "β-PbF₂(111). The reacting atom is one of the top Pb atoms, chosen for its low coordination. It starts with 7 F as neighbours, of which no F is terminal.", "notation": "Each energy is that of its equation's right side less the left, so it's negative where energy is released. What isn't in square brackets is a gas.", "series": [{"series": "On fluorides and fluorinated surfaces, a metal atom takes 1 NH₃", "what_changes": "the surface", "here": "β-PbF₂(111)"}, {"series": "On the (111) face of a fluorite difluoride, a metal atom takes 1 NH₃", "what_changes": "the compound", "here": "PbF₂"}, {"series": "On β-PbF₂(111), one Pb atom takes 1 of a neutral base", "what_changes": "the ligand", "here": "NH₃"}, {"series": "On β-PbF₂(111), one Pb atom takes one NH₃ after another", "what_changes": "their number", "here": 1}], "method": {"slab": "The slab was cut from the crystal, at r²SCAN+rVV10's lattice, as a stoichiometric and nonpolar one whose ending the learned potential PET-MAD chose. Both its sides were relaxed in r²SCAN+rVV10 before its lowest atoms were held. For this record DFT relaxed all but the 18 held atoms of the slab's 81 (Pb₂₇F₅₄), in a periodic cell of 12.50 by 12.50 Å at 60° (1.35 nm²) that is 27.5 Å high.", "dft": "Plane-wave PAW DFT in our DFT code, with a cutoff of 570 eV (around which the plane waves fade out), the Γ point alone, Gaussian smearing of 0.02 eV and a dipole correction. Each gas is one molecule in a box, at the same cutoff. Structures were converged on r²SCAN+rVV10's own forces, to 0.03 eV/Å unless a doubt says otherwise, by our optimiser, in which a learned potential only chooses the next point. Each energy is then a single point with a search for lower electronic states, magnetic ones included. The values in HSE06-D3(BJ), rev-vdW-DF2, RPBE and ωB97M-V are such single points on r²SCAN+rVV10's structures, and not those methods' own minima or saddles. RPBE has no dispersion term, so can put a state that dispersion binds, as it does a large adsorbed molecule, far too high.", "search": "Each changed surface was searched with the potential PET-MAD-S 1.6, learned from r²SCAN without spin, with D3(BJ) added, in 144 to 528 relaxations from random starts, short hot dynamics, ligands placed anew and hops of anions. Only forms in which every ligand is whole and bonded to the reacting atom, and no other metal atom has moved by over 1.6 Å, were counted. Those counts include a deeper search, from new starts and with more moves of anions, for the surface without its Pb atom and 2 F. The vacancy was also searched without the limit on moves, which gained 0.1 eV at most. Molecules' shapes and spins were searched with the learned potential OrbMol-v2. DFT relaxed the lowest one or few of each, and its own lowest is given. A lower form may exist.", "crystal": "The bulk crystal is PbF₂ in the space group Fm-3m, relaxed in r²SCAN+rVV10, with a 6×6×6 mesh of k-points."}, "known_errors": ["This sort of step hasn't been checked against measurements on surfaces.", "A search with twice the effort and another seed led DFT to a form of one of the changed surfaces over 0.1 eV lower in 11 of 46 repeated cases (by up to 1.33 eV). Those repeats were made without any deeper search. On halides, slabs with 1.5 to 2.1 times the atoms changed 12 cases' energies by 0.076 eV on average (2.1% of their mean size), and by at most 0.22. VASP, on the same structures and where it found the same total moments, changed 26 cases' energies by 0.035 eV on average (1.3% of their mean size), and by at most 0.18. A finer k-mesh changed 24 cases' energies by 0.007 eV on average (0.2% of their mean size), and by at most 0.08.", "With two or more ligands on the atom, one search alone can miss a far lower form. ", "Molecules and crystals passed our check of the changes between like cases, against measured or tabulated enthalpies, which include the vibrations that these energies lack. r²SCAN+rVV10's mean errors, with their shares of the enthalpies' mean size, were 0.17 eV (5%) for 19 sublimations of halides, 0.10 eV (9%) for 13 gaseous dimers and adducts, 0.31 eV (33%) for 9 gas reactions that each exchange two to four F for Cl (half of it from InF₃ alone) and 0.33 eV (35%) for 4 reactions that form gaseous acetylacetonates. In the first two groups its values mostly lie above the enthalpies. On r²SCAN+rVV10's structures the four shares were 4, 8, 50 and 52% in HSE06-D3(BJ); 11, 10, 39 and 46% in rev-vdW-DF2; 43, 42, 41 and 53% in RPBE; 4, 5, 35 and 24% in ωB97M-V.", "Energies are electronic ones, extrapolated to no smearing, with no zero-point, thermal or entropy terms and no spin–orbit coupling. They hold for this slab and coverage, and the slab's size wasn't varied for this case.", "These are differences between minima. No barrier was calculated, nor any decomposition of the ligands, and each gas is the one written molecule, though some would condense or form larger ones."], "doubts": ["Some of these results are doubtful; see the notes after them."], "values": [{"quantity": "energy to take up the last ligand", "definition": "[the starting surface] + NH₃ → [the surface with 1 NH₃ on its Pb atom]", "eV": {"r²SCAN+rVV10": -0.57, "HSE06-D3(BJ)": -0.58, "rev-vdW-DF2": -0.55, "RPBE": -0.36, "ωB97M-V": -0.53}, "agreement": "The 4 methods with dispersion agree on the sign, and span 0.05 eV, or 9% of r²SCAN+rVV10's value. RPBE, without dispersion, has the same sign as r²SCAN+rVV10."}, {"quantity": "energy for the atom to leave with its ligands", "definition": "[the surface with 1 NH₃ on its Pb atom] → [the surface without its Pb atom and 2 F] + PbF₂(NH₃)", "eV": {"r²SCAN+rVV10": 2.42, "HSE06-D3(BJ)": 2.87, "rev-vdW-DF2": 2.99, "RPBE": 2.65, "ωB97M-V": 2.5}, "agreement": "The 4 methods with dispersion agree on the sign, and span 0.57 eV, or 24% of r²SCAN+rVV10's value. RPBE, without dispersion, has the same sign as r²SCAN+rVV10."}, {"quantity": "energy for the atom to leave as its plain halide", "definition": "[the starting surface] → [the surface without its Pb atom and 2 F] + PbF₂", "eV": {"r²SCAN+rVV10": 2.88, "HSE06-D3(BJ)": 3.24, "rev-vdW-DF2": 3.33, "RPBE": 2.96, "ωB97M-V": 2.92}, "agreement": "The 4 methods with dispersion agree on the sign, and span 0.45 eV, or 16% of r²SCAN+rVV10's value. RPBE, without dispersion, has the same sign as r²SCAN+rVV10."}, {"quantity": "energy of the whole removal from this site", "definition": "[the starting surface] + NH₃ → [the surface without its Pb atom and 2 F] + PbF₂(NH₃)", "eV": {"r²SCAN+rVV10": 1.85, "HSE06-D3(BJ)": 2.29, "rev-vdW-DF2": 2.44, "RPBE": 2.3, "ωB97M-V": 1.97}, "agreement": "The 4 methods with dispersion agree on the sign, and span 0.59 eV, or 32% of r²SCAN+rVV10's value. RPBE, without dispersion, has the same sign as r²SCAN+rVV10."}, {"quantity": "energy of the whole removal from the bulk crystal", "definition": "[one Pb atom's share of the bulk crystal] + NH₃ → PbF₂(NH₃)", "eV": {"r²SCAN+rVV10": 1.59, "HSE06-D3(BJ)": 1.55, "rev-vdW-DF2": 1.41, "RPBE": 0.76, "ωB97M-V": 1.6}, "agreement": "The 4 methods with dispersion agree on the sign, and span 0.19 eV, or 12% of r²SCAN+rVV10's value. RPBE, without dispersion, has the same sign as r²SCAN+rVV10."}], "states": {"about": "All of these are r²SCAN+rVV10's, unless a key names another method. An atom's number is its place in the cell, and a bonded neighbour is any atom within about 1.3 times the sum of the covalent radii. A slab's gap and edges are those of the whole thin slab at its k-points, surface states and underside included, so they aren't the material's own. Where a molecule has no bound empty level, its LUMO is a state of its box. The dipole is the whole cell's, and is positive where its positive end is on top. Numbers differ from state to state. Positions are those of the reacting atom, its ligands and their bonded neighbours, or of the atoms around a vacancy, with the vacuum along +z.", "each": [{"state": "the starting surface", "formula": "Pb₂₇F₅₄", "bonded_neighbours_Å": {"Pb26": "F46 2.46, F64 2.48, F66 2.49, F72 2.50, F51 2.57, F37 2.57, F59 2.57"}, "bonds_that_tie_it_to_the_surface_Å": {"Pb26": [2.46, 2.48, 2.49, 2.5, 2.57, 2.57, 2.57]}, "bader_charges_e": {"Pb26": 1.61}, "gap_eV": {"r²SCAN+rVV10": 4.77, "HSE06-D3(BJ)": 5.63}, "band_edges_from_the_vacuum_eV": {"r²SCAN+rVV10": {"highest_filled": -6.68, "lowest_empty": -1.91}, "HSE06-D3(BJ)": {"highest_filled": -7.22, "lowest_empty": -1.59}}, "dipole_e_Å": 0.02, "positions_Å": "Pb26 4.16 7.22 13.39; F37 2.08 8.42 12.50; F46 4.16 7.21 10.93; F51 6.25 8.42 12.49; F59 4.17 4.81 12.49; F64 4.16 9.62 14.04; F66 2.08 6.01 14.03; F72 6.25 6.01 14.04"}, {"state": "the surface with 1 NH₃ on its Pb atom", "formula": "Pb₂₇NH₃F₅₄", "other_starts_relaxed_by_dft_lie_higher_by_eV": [0.0, 0.0, 0.04], "bonded_neighbours_Å": {"Pb26": "F66 2.48, F64 2.48, F72 2.49, N82 2.57"}, "bonds_that_tie_it_to_the_surface_Å": {"Pb26": [2.48, 2.48, 2.49]}, "ligands'_bonds_to_metal_atoms_Å": ["NH₃: N82–Pb26 2.57"], "rise_from_its_starting_place_Å": 0.08, "bader_charges_e": {"Pb26": 1.57, "N82": -1.1, "sum over the ligands": 0.1}, "gap_eV": {"r²SCAN+rVV10": 4.71, "HSE06-D3(BJ)": 5.48}, "band_edges_from_the_vacuum_eV": {"r²SCAN+rVV10": {"highest_filled": -6.12, "lowest_empty": -1.41}, "HSE06-D3(BJ)": {"highest_filled": -6.66, "lowest_empty": -1.18}}, "dipole_e_Å": 0.42, "positions_Å": "Pb26 4.16 7.22 13.47; F64 4.16 9.60 14.16; F66 2.10 6.02 14.16; F72 6.23 6.02 14.16; N82 4.16 7.22 16.03; H83 4.99 6.74 16.37; H84 3.33 6.76 16.37; H85 4.17 8.18 16.36"}, {"state": "NH₃", "formula": "NH₃", "bader_charges_e": {"N1": -1.05}}, {"state": "the surface without its Pb atom and 2 F", "formula": "Pb₂₆F₅₂", "other_starts_relaxed_by_dft_lie_higher_by_eV": [0.0, 0.25, 0.3, 0.65], "bonded_neighbours_Å": {"F50": "Pb20 2.33, Pb26 2.54, Pb12 2.54", "F45": "Pb12 2.37, Pb16 2.39, Pb5 2.52", "F58": "Pb25 2.28, Pb16 2.54, Pb19 2.54", "F63": "Pb26 2.42, Pb24 2.44", "Pb12": "F45 2.37, F35 2.44, F46 2.49, F50 2.54, F53 2.55, F48 2.58", "Pb26": "F53 2.32, F63 2.42, F42 2.43, F28 2.47, F50 2.54", "Pb16": "F45 2.39, F47 2.47, F58 2.54, F33 2.54, F48 2.55, F57 2.61", "Pb19": "F60 2.29, F57 2.37, F69 2.42, F62 2.50, F67 2.51, F58 2.54"}, "gap_eV": {"r²SCAN+rVV10": 4.49, "HSE06-D3(BJ)": 5.12}, "dipole_e_Å": 0.52, "positions_Å": "Pb12 6.17 8.35 10.04; Pb16 4.12 4.87 10.03; Pb19 6.11 3.58 13.36; Pb26 6.07 10.81 13.14; F45 4.17 7.19 10.60; F50 6.45 8.37 12.56; F58 3.92 4.55 12.54; F63 3.94 10.31 12.09"}, {"state": "PbF₂(NH₃)", "formula": "PbNH₃F₂", "bonded_neighbours_Å": {"Pb1": "F3 2.08, F2 2.08, N4 2.46"}, "bader_charges_e": {"Pb1": 1.37, "F2": -0.75, "F3": -0.75, "N4": -1.12}, "homo_lumo_gap_eV": {"r²SCAN+rVV10": 5.65, "HSE06-D3(BJ)": 6.24}, "positions_Å": "Pb1 8.43 6.77 7.39; F2 7.90 8.48 6.33; F3 6.64 6.66 8.43; N4 8.61 8.57 9.05; H5 8.42 9.34 8.42; H6 9.35 8.83 9.69; H7 7.76 8.37 9.57"}, {"state": "PbF₂", "formula": "PbF₂", "bonded_neighbours_Å": {"Pb1": "F2 2.04, F3 2.04"}, "bader_charges_e": {"Pb1": 1.42, "F3": -0.71}}]}, "notes_on_the_results": {"doubts": ["Against the bulk crystal the vacancy costs 0.27 eV in r²SCAN+rVV10 but 0.74 in HSE06-D3(BJ), so its form may be peculiar to the former."]}, "run_times": ["r²SCAN+rVV10 relaxation in our DFT code, with the learned potential PET-MAD choosing the steps, 14 runs (78 to 85 atoms): 27 to 163 s each on 16 vCPUs (AMD EPYC, Intel Xeon).", "r²SCAN+rVV10 single point in our DFT code, with a search for lower electronic states, 14 runs (78 to 85 atoms): 44 to 207 s each on 16 vCPUs (AMD EPYC, Intel Xeon, Intel Xeon 6975P-C).", "search for low forms with the learned potential PET-MAD and D3(BJ), 5 runs (78 to 85 atoms): 880 to 4,477 s each on 16 vCPUs (AMD EPYC, Intel Xeon).", "search for low forms with the learned potential PET-MAD and D3(BJ) (81 atoms): 1,565 s on 32 vCPUs (AMD EPYC).", "rev-vdW-DF2 single point in our DFT code, with a search for lower electronic states, 4 runs (78 to 85 atoms): 28 to 52 s each on 16 vCPUs (AMD EPYC, Intel Xeon, Intel Xeon 6975P-C).", "RPBE single point in our DFT code, with a search for lower electronic states, 4 runs (78 to 85 atoms): 20 to 96 s each on 16 vCPUs (AMD EPYC, Intel Xeon, Intel Xeon 6975P-C).", "HSE06-D3(BJ) single point in our DFT code, with a search for lower electronic states (81 atoms): 15 s on one H200.", "ωB97M-V single point in our DFT code, with a search for lower electronic states (81 atoms): 24 s on one H200.", "HSE06-D3(BJ) single point in our DFT code, with a search for lower electronic states (85 atoms): 19 s on one H100.", "ωB97M-V single point in our DFT code, with a search for lower electronic states (85 atoms): 33 s on one H100.", "search for a molecule's low forms with the learned potential OrbMol-v2, 3 runs (3 to 7 atoms): 13 to 20 s each on 8 vCPUs (AMD EPYC).", "r²SCAN+rVV10 relaxation of a molecule in our DFT code, with the learned potential OrbMol-v2 choosing the steps, 3 runs (3 to 7 atoms): 15 to 24 s each on 16 vCPUs (AMD EPYC).", "r²SCAN+rVV10 single point of a molecule in our DFT code, with a search for lower electronic states, 3 runs (3 to 7 atoms): 36 to 74 s each on 8 vCPUs (AMD EPYC, Intel Xeon).", "rev-vdW-DF2 single point of a molecule in our DFT code, with a search for lower electronic states, 3 runs (3 to 7 atoms): 23 to 48 s each on 8 vCPUs (AMD EPYC, AMD EPYC 9755).", "RPBE single point of a molecule in our DFT code, with a search for lower electronic states, 3 runs (3 to 7 atoms): 12 to 22 s each on 8 vCPUs (AMD EPYC, Intel Xeon).", "HSE06-D3(BJ) single point of a molecule in our DFT code, with a search for lower electronic states, 3 runs (3 to 7 atoms): 23 to 61 s each on 8 vCPUs (AMD EPYC, Intel Xeon).", "ωB97M-V single point of a molecule in our DFT code, with a search for lower electronic states, 2 runs (3 to 4 atoms): 59 to 68 s each on 8 vCPUs (AMD EPYC).", "HSE06-D3(BJ) single point in our DFT code, with a search for lower electronic states, 2 runs (78 atoms): 215 to 240 s each on 16 vCPUs (AMD EPYC, Intel Xeon).", "ωB97M-V single point in our DFT code, with a search for lower electronic states, 2 runs (78 atoms): 527 to 696 s each on 16 vCPUs (AMD EPYC).", "a run of our DFT code that needed more memory (7 atoms): 87 s on 8 vCPUs (Intel Xeon).", "ωB97M-V single point of a molecule in our DFT code, with a search for lower electronic states (7 atoms): 18 s on one H100.", "r²SCAN+rVV10 single point of the bulk crystal in our DFT code, with a search for lower electronic states (3 atoms): 4 s on 16 vCPUs (AMD EPYC).", "rev-vdW-DF2 single point of the bulk crystal in our DFT code, with a search for lower electronic states (3 atoms): 3 s on 16 vCPUs (AMD EPYC).", "RPBE single point of the bulk crystal in our DFT code, with a search for lower electronic states (3 atoms): 3 s on 16 vCPUs (AMD EPYC).", "HSE06-D3(BJ) single point of the bulk crystal in our DFT code, with a search for lower electronic states (3 atoms): 36 s on 16 vCPUs (AMD EPYC).", "ωB97M-V single point of the bulk crystal in our DFT code, with a search for lower electronic states (3 atoms): 15 s on one H200."]}